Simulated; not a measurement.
{"formula": "BaRuO5", "space_group": "R-3c", "property": "elastic stiffness", "method": {"name": "r²SCAN, from the stresses under strains of about 1% with the atoms relaxed, at 0 K", "program": "dft", "known_error": "In our tests of r²SCAN on semiconductors and insulators without moments, the bulk modulus was typically 6% from the measured one (167 crystals), and the shear modulus 4%, mostly too high (57)."}, "notes": ["The constants are the independent ones, in Voigt's notation, with x along a and y in the plane of a and b.", "The first three moduli are a polycrystal's, as Hill's means of Reuss's and Voigt's bounds, and they give the sound speeds and the Debye temperature. The hydrostatic bulk modulus is a single crystal's, in the limit of zero pressure. The minimum conductivity is Cahill's estimate of what vibrations alone would carry in the same solid fully disordered, at high temperature, and isn't the crystal's.", "An elastically stable crystal can still have unstable vibrations.", "The remaining notes are on the crystal's structure and ground state.", "The gap in r²SCAN is typically 20 to 30% too narrow, by our tests."], "structure": {"cell": {"a": 9.617, "c": 26.03}, "sites": [["Ba", "6b", 0, 0, 0], ["Ba", "12c", 0, 0, 0.1633], ["Ru", "18e", 0.355, 0, 0.25], ["O", "18e", 0.1723, 0, 0.25], ["O", "36f", 0.0036, 0.4444, 0.3092], ["O", "36f", 0.0843, 0.2016, 0.9173]], "relaxed_in": "r²SCAN", "starting_structure": "a calculated one from the Materials Project"}, "values": {"bulk_modulus_GPa": 35.9, "shear_modulus_GPa": 17.5, "young_modulus_GPa": 45.1, "poisson_ratio": 0.29, "elastically_stable": true, "elastic_constants_GPa": {"C11": 56.0, "C12": 24.3, "C13": 25.7, "C33": 59.8, "C44": 20.0, "C14": 0.0}, "density_g_per_cm3": 4.56, "hydrostatic_bulk_modulus_GPa": 35.9, "bulk_modulus_bounds_GPa": [35.9, 35.9], "shear_modulus_bounds_GPa": [17.4, 17.6], "universal_anisotropy_index": 0.06, "bulk_over_shear_modulus": 2.05, "young_moduli_along_x_y_z_GPa": [41.0, 41.0, 43.3], "linear_compressibilities_along_x_y_z_per_TPa": [9.8, 9.8, 8.3], "longitudinal_sound_speed_km_per_s": 3.6, "transverse_sound_speed_km_per_s": 1.96, "mean_sound_speed_km_per_s": 2.18, "debye_temperature_K": 255, "minimum_lattice_thermal_conductivity_W_per_m_K": 0.64}, "ground_state": {"method": "r²SCAN", "program": "dft", "energy_above_hull_meV_per_atom": 126, "magnetic_order": "none"}, "run_times": {"this_property": ["r²SCAN relaxation in a fixed cell for the elastic constants, 5 runs (42 atoms, 3×3×3 k-mesh): from 16 s (3 steps) to 54 s (5 steps) on 16 vCPUs (AMD EPYC), summing to 3.0 min."]}}